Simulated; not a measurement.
{"formula": "AgGeSbO5", "space_group": "C2/c", "property": "Seebeck coefficient against doping and temperature", "of": {"carriers": "holes"}, "method": {"name": "Boltzmann equation at a constant relaxation time, on HSE06's bands with spin–orbit coupling, as our own script fitted them to its levels and r²SCAN's", "program": "The DFT code and BoltzTraP2 26.3.1", "known_error": "In our tests on 16 doped crystals with gaps under 1 eV in r²SCAN, it missed 66 measured coefficients by 20 μV/K in the median, and nine in ten by under 70."}, "notes": ["BoltzTraP2 interpolated the bands from 225 k-points that symmetry leaves distinct, and misses further points near the edges by about 1 meV.", "Each mass is that of one parabolic band with as many holes and the same conductivity or Seebeck coefficient.", "The values without an axis are for grains of all orientations side by side. In so low a symmetry the axes are the conductivity's principal ones, which are found anew at each doping and temperature.", "While one sign of carrier conducts, the coefficient depends on how the relaxation time changes with energy, and not on its length. The second set of values has scattering in proportion to the density of states, which in doped crystals missed measurements by more, nearly always falling short, and sometimes had the wrong sign.", "Doping only moves the Fermi level in the static crystal's bands, which is crude at 10²¹ per cm³. Phonon drag and polarons are left out, and whether the crystal can be so doped or so heated isn't calculated.", "The remaining notes are on the crystal's structure and ground state.", "r²SCAN puts Cu's and Ag's filled d levels too high, so such a compound's gap is typically 0.8 to 1.5 eV too narrow, and can close."], "caution": "Some of these results are doubtful; see the notes after them.", "structure": {"cell": {"a": 6.84, "b": 8.999, "c": 7.301, "beta": 115.1}, "sites": [["Ag", "4e", 0, 0.3361, 0.25], ["Ge", "4e", 0, 0.6876, 0.25], ["Sb", "4a", 0, 0, 0], ["O", "4e", 0, 0.0754, 0.25], ["O", "8f", 0.1061, 0.2003, 0.6164], ["O", "8f", 0.1964, 0.4319, 0.9195]], "relaxed_in": "r²SCAN", "starting_structure": "a calculated one from the Alexandria database"}, "values": {"net_doping_per_cm3": [1e+18, 1e+19, 1e+20, 1e+21], "seebeck_coefficient_microvolt_per_K": {"300 K": [729, 531, 336, 163], "600 K": [830, 632, 434, 241], "900 K": [863, 665, 466, 269]}, "seebeck_coefficient_with_scattering_by_density_of_states_microvolt_per_K": {"300 K": [631, 433, 239, 70], "600 K": [767, 569, 372, 191], "900 K": [833, 635, 437, 246]}, "seebeck_coefficient_by_axis_microvolt_per_K": {"best conducting": {"300 K": [767, 569, 374, 194], "600 K": [860, 662, 463, 268], "900 K": [882, 684, 486, 287]}, "second": {"300 K": [697, 499, 304, 127], "600 K": [778, 579, 381, 184], "900 K": [812, 614, 415, 217]}, "third": {"300 K": [677, 479, 284, 110], "600 K": [771, 573, 375, 181], "900 K": [814, 616, 418, 221]}}, "conductivity_over_relaxation_time_1e18_per_ohm_m_s": {"300 K": [0.0048, 0.047, 0.46, 3.8], "600 K": [0.0028, 0.028, 0.28, 2.6], "900 K": [0.0022, 0.022, 0.22, 2.1]}, "conductivity_over_relaxation_time_by_axis_1e18_per_ohm_m_s": {"best conducting": {"300 K": [0.0069, 0.069, 0.69, 6.4], "600 K": [0.0054, 0.054, 0.54, 5.2], "900 K": [0.0048, 0.048, 0.48, 4.7]}, "second": {"300 K": [0.0056, 0.056, 0.54, 3.9], "600 K": [0.0024, 0.024, 0.23, 2.0], "900 K": [0.0015, 0.015, 0.15, 1.3]}, "third": {"300 K": [0.0017, 0.017, 0.16, 1.0], "600 K": [0.00064, 0.0064, 0.063, 0.52], "900 K": [0.00039, 0.0039, 0.039, 0.35]}}, "fermi_level_below_the_valence_band_top_eV": {"300 K": [-0.15, -0.09, -0.03, 0.04], "600 K": [-0.38, -0.26, -0.14, -0.02], "900 K": [-0.63, -0.45, -0.27, -0.08]}, "conductivity_mass_in_electron_masses": {"300 K": [5.9, 5.9, 6.1, 7.5], "600 K": [10, 10, 10, 11], "900 K": [13, 13, 13, 13]}, "seebeck_mass_in_electron_masses": {"300 K": [6.2, 6.2, 6.3, 6.9], "600 K": [6.8, 6.8, 6.8, 6.8], "900 K": [5.8, 5.8, 5.8, 5.7]}, "highest_power_factor_over_relaxation_time_1e10_W_per_m_K2_s": {"300 K": 10, "600 K": 15, "900 K": 15}, "doping_at_that_power_factor_per_cm3": {"300 K": 1e+21, "600 K": 1e+21, "900 K": 1e+21}, "seebeck_coefficient_at_that_power_factor_microvolt_per_K": {"300 K": 166, "600 K": 241, "900 K": 269}, "gap_of_these_bands_eV": 2.05}, "ground_state": {"method": "r²SCAN", "program": "dft", "energy_above_hull_meV_per_atom": 17, "magnetic_order": "none"}, "notes_on_the_results": {"notes": ["The holes are so heavy that they may hop rather than move in bands, which the calculation assumes.", "The bands are r²SCAN's, corrected by a fit to HSE06's own levels at 40 k-points. Near the edges the fit misses a point that is left out of it by about 2 meV, on average.", "The bands have a gap of 2.05 eV, against a gap of 0.84 eV in r²SCAN with spin–orbit coupling.", "Within 0.3 eV of their top, the valence bands have maxima at the zone-boundary point k = (0, 1, 0) (one valley) and at Γ (one valley, 0.06 eV lower). Here k is in the reciprocal axes of the conventional cell. Valleys with a barrier of under 15 meV between them count as one.", "The highest power factor is sought among the dopings of 10¹⁷ to 10²¹ per cm³ that give the coefficient the carriers' own sign, and leave the Fermi level within 0.5 eV of the gap. At 600 and 900 K it is still rising at one of those limits."]}, "run_times": {"this_property": ["r²SCAN+SOC single point with band energies, 6 runs (16 atoms, 100 k-points): from 11 s (bands at 14 k-points) to 66 s (bands at 60 k-points) on 16 vCPUs, summing to 4.4 min.", "Gaussian-process model of a hybrid's correction to the bands, 3 runs: 1 to 2 s each on 4 vCPUs (Intel Xeon), summing to 4 s.", "HSE06+SOC single point with band energies, 3 runs (16 atoms, 3×3×3 k-mesh, light settings): from 54 s to 63 s (both of those: bands at 9 k-points) on 16 vCPUs (AMD EPYC), summing to 3.0 min.", "BoltzTraP2, band interpolation and Boltzmann transport (16 atoms, 8 bands, 225 irreducible k-points): 4 s on 4 vCPUs (Intel Xeon).", "BoltzTraP2, band interpolation and search for valleys (16 atoms, 8 bands, 225 irreducible k-points): 2 s on 4 vCPUs (Intel Xeon).", "Together these used 2.0 vCPU-hours."]}}